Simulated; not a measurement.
{"formula": "AgCd2AlS4", "space_group": "I-42m", "property": "point defect", "of": {"defect": "Dy on Cd's site"}, "method": {"name": "r²SCAN supercell at one k-point, searched from several starting structures in PBEsol, corrected for its size, and set against HSE06's band edges, with the 4f electrons of Dy held in the core, as many as Dy³⁺ has", "program": "VASP 6.6.1, with our DFT code for the band edges and the permittivity, and pydefect 0.10.1 for the correction", "known_error": "This sort of defect wasn't checked systematically, but donors' levels deeper than 0.1 eV were 0.4 eV from measured ones on average, and anion vacancies' 0.6 eV; any level at which the 4f shell of Dy gains or loses an electron is missing, and so is any charge that needs one; formation energies were 0.5 eV off for Schottky and Frenkel pairs, nearly all in halides, and a like calculation of neutral oxygen vacancies was 0.8 eV off."}, "notes": ["Charges from +1 to −1 were calculated, in a supercell of 48 atoms whose images lie 10.7 Å apart. There, at one mean-value k-point, away from Γ, VASP relaxed ten defect structures with PBEsol, and then, with r²SCAN, the best at each charge that the defect held. A relaxation stops, often at its first step in the second functional, once it is predicted to gain under 4 meV more in the first or 8 meV in the second, and that gain is counted. One that runs out of steps may have up to 50 meV left. The size correction (after Kumagai and Oba) uses a static permittivity of 8.3 to 8.6 by axis.", "The remaining notes are on the crystal's structure and ground state.", "r²SCAN puts Cu's and Ag's filled d levels too high, so such a compound's gap is typically 0.6 to 1.1 eV too narrow, and can close."], "caution": "Some of these results are doubtful; see the notes after them.", "values": {"host_band_gap_eV": 2.47, "stable_charges": [1, 0], "transition_levels": [{"charges": "+1/0", "above_valence_band_eV": 2.43, "below_conduction_band_eV": 0.04, "kind": "shallow donor"}], "formation_energy_with_fermi_level_at_valence_band_top_eV": {"+1": -0.37, "0": 2.06}, "formation_energy_with_fermi_level_in_mid_gap_eV": 0.87, "growth_for_these_energies": {"favours_the_defect": "most", "chemical_potentials_from_elements_at_0_K_eV": {"Dy": -4.85, "Cd": -0.83}, "in_equilibrium_with": ["elemental Ag", "solid CdS from the Materials Project", "solid AgAlS₂ from the Materials Project", "solid CdAl₂S₄ from the Materials Project", "solid Dy₃AlS₆ (structure by analogy)"]}}, "structure": {"cell": {"a": 5.818, "c": 10.997}, "sites": [["Ag", "2a", 0, 0, 0], ["Cd", "4d", 0, 0.5, 0.25], ["Al", "2b", 0, 0, 0.5], ["S", "8i", 0.2271, 0.2271, 0.3843]], "relaxed_in": "r²SCAN", "starting_structure": "a calculated one, made by putting other elements into a structure from the Materials Project or the Crystallography Open Database and relaxing it with the learned potential PET-OMat"}, "ground_state": {"method": "r²SCAN", "program": "our DFT code", "energy_above_hull_meV_per_atom": 0, "magnetic_order": "none"}, "notes_on_the_results": {"notes": ["Aligned by the mean electrostatic potential, HSE06's valence-band top lies 0.52 eV below r²SCAN's, and its conduction-band bottom 0.17 eV above r²SCAN's, whose gap is 1.79 eV with the supercell's settings. Unless it is said below, a deep level stays put while those edges move, so its depth changes by that edge's shift.", "The level (+1/0) is shallow: no deeper state of its electron was found by a search that began in PBEsol, and a hydrogen-like model with a calculated band mass of 0.21 free-electron masses binds it by roughly 0.04 eV.", "At a charge of +1, it has 4 S at 2.60 Å, where Cd had 4 S at 2.54 Å.", "The 4f electrons of Dy are held in the core, so any band edge, level or trapping that they would bring is left out. At a charge of −1 the extra electrons spread widely from each of the search's usual starting structures that settled in PBEsol, whose conduction band lies too low. So three distorted starting structures were relaxed again at a k-point where that band lies 0.79 eV higher. The lowest structure that kept those electrons localised was relaxed in r²SCAN at the usual k-point, and kept them there too.", "With the Fermi level at the valence-band top, the formation energy is 5.42 eV at a charge of −1. By these runs that charge is never stable, and in a larger cell the defect may not keep it.", "With the Fermi level less than 0.37 eV above the valence-band top its energy is below zero, so it would form until it had pushed the Fermi level back.", "Only the nearest neighbours are listed, so longer bonds may be left out. HSE06 often makes so wide a gap too narrow, by a few tenths of an eV or, in the widest, by over 2 eV, so levels may lie further from one edge or both than is given, and one just inside the true gap may be missed. The edges' error also passes into the formation energies of charged states, and of those with a shallow or localised carrier."]}, "run_times": {"this_property": ["Our DFT code, r²SCAN single point (8 atoms, 75 k-points): 7 s on 4 vCPUs (AMD EPYC).", "Our DFT code, HSE06 single point with band energies (8 atoms, 75 k-points, bands at 2 k-points): 58 s on 16 vCPUs (AMD EPYC).", "Our DFT code, r²SCAN single point with band energies (8 atoms, 5×5×5 k-mesh, bands at 4 k-points): 8 s on 4 vCPUs (AMD EPYC).", "Our DFT code, r²SCAN DFPT Γ-point phonons, permittivity and Born charges with their ground state (8 atoms, 75 k-points, further k-points of its own for the field's response): 75 s on 4 vCPUs (Intel Xeon 6975P-C).", "pydefect, finite-size charge corrections, 10 runs: 2 s each on 4 vCPUs (AMD EPYC), summing to 20 s.", "Its runs, timed or not, include those on the perfect crystal, and any on an element, but not those behind its hull of competing phases."]}}